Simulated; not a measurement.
{"formula": "NiRh4Pt5", "space_group": "Pmmm", "property": "electric field gradients and quadrupole couplings", "method": {"name": "r²SCAN", "program": "our DFT code", "known_error": "These runs use our DFT code's usual PAW data, as the ground state did."}, "notes": ["The gradients are for atoms at rest. Vzz is the tensor's principal value of largest size. A coupling is the size of eQVzz/h, for the isotope's tabulated quadrupole moment Q (Stone, IAEA, INDC(NDS)-0833, 2021). A site's number counts its element's sites in the structure's order.", "Spin–orbit coupling is left out, which can move the gradients at and beside Pt. In our tests it moved some heavy elements' by next to nothing, and Bi's in Bi₂Se₃ by over half.", "The gradients are those of the magnetic state, whose order, uneven filling of the orbitals or slight distortion can give a site a gradient or an asymmetry that the structure's symmetry forbids. Where it makes a site's atoms differ, the largest is given. An NQR line leaves out the hyperfine field of that order, which would split it.", "The remaining notes are on the crystal's structure and ground state.", "The magnetic orders were compared without spin–orbit coupling, which is strong on Rh, and can change which is lowest.", "r²SCAN can give a metal moments that are too large, or that the real one lacks, and can choose the wrong order."], "caution": "Some of these results are doubtful; see the notes after them.", "values": {"sites": {"Ni": {"Vzz_1e21_V_per_m2": -2.26, "asymmetry": 0.81, "isotope": "61Ni", "quadrupole_coupling_size_MHz": 8.86, "highest_NQR_line_MHz": 4.89}, "Rh1": {"Vzz_1e21_V_per_m2": 0.65, "asymmetry": 0.63}, "Rh2": {"Vzz_1e21_V_per_m2": 0.77, "asymmetry": 0.3}, "Pt1": {"Vzz_1e21_V_per_m2": -1.35, "asymmetry": 0.79, "Vzz_axis": "along c (towards a neighbouring Pt)"}, "Pt2": {"Vzz_1e21_V_per_m2": -0.99, "asymmetry": 0.79, "Vzz_axis": "along a (towards a neighbouring Pt)"}, "Pt3": {"Vzz_1e21_V_per_m2": -1.26, "asymmetry": 0.65, "Vzz_axis": "along a (towards a neighbouring Pt)"}}}, "structure": {"cell": {"a": 2.729, "b": 3.842, "c": 13.63}, "sites": [["Ni", "1a", 0, 0, 0], ["Rh", "2q", 0, 0, 0.1961], ["Rh", "2q", 0, 0, 0.3994], ["Pt", "1h", 0.5, 0.5, 0.5], ["Pt", "2t", 0.5, 0.5, 0.0959], ["Pt", "2t", 0.5, 0.5, 0.2968]], "relaxed_in": "r²SCAN", "starting_structure": "a calculated one from the Alexandria database"}, "ground_state": {"method": "r²SCAN", "program": "our DFT code", "energy_above_hull_meV_per_atom": 21, "magnetic_order": "antiferromagnetic", "kind_of_order_is_decided_in_this_method": false}, "notes_on_the_results": {"notes": ["At Pt1, a coarser mesh of k-points changes the gradient by 6%.", "At Pt2, a coarser mesh of k-points changes the gradient by 13%.", "At Pt3, a coarser mesh of k-points changes the gradient by 16%.", "By Löwdin's projections in our DFT code, Pt1's d orbitals hold 8.86 electrons, and dxy + dx²−y² − (dxz + dyz)/2 − dz² is −0.04, with z along the axis of Vzz; Pt2's d orbitals hold 8.92 electrons, and dxy + dx²−y² − (dxz + dyz)/2 − dz² is +0.01, with z along the axis of Vzz; Pt3's d orbitals hold 8.86 electrons, and dxy + dx²−y² − (dxz + dyz)/2 − dz² is +0.01, with z along the axis of Vzz. These counts move charge from anions to cations, so they compare only between sites with like neighbours, and to about 0.03 electron. A positive imbalance makes Vzz more positive, but uneven p orbitals, which aren't counted, often outweigh it.", "The gradient at Pt1, Pt2 and Pt3 is what is left of large parts that cancel.", "The gradient at Ni is less sure than the known error says. In our repeats of gradients over 0.3 × 10²¹ V/m² that passed our other checks, our DFT code's and VASP's sizes differed by over a quarter at 17 of 48 sites of Ni, against 4% of the sites of most other elements.", "At Ni, Rh1 and Rh2, a coarser mesh of k-points may change the gradient by up to a quarter, or by 0.04 × 10²¹ V/m² where it is small.", "We haven't compared a gradient at Pt1, Pt2 and Pt3 with measurement, so the known error doesn't cover it.", "Where the asymmetry is near 1, Vzz's sign and axis say little.", "The remaining notes are on the crystal's structure and ground state.", "The magnetic order is undecided, since the lowest states are too close to rank with confidence."]}, "run_times": {"this_property": ["Our DFT code, r²SCAN single point with electric field gradients (20 atoms, 684 k-points, spin-polarised): 4.0 min on 16 vCPUs (Intel Xeon).", "Our DFT code, r²SCAN single point with electric field gradients on a coarser k-mesh as a check (20 atoms, 396 k-points, spin-polarised): 5.8 min on 16 vCPUs (Intel Xeon).", "Our DFT code, r²SCAN single point (20 atoms, 308 k-points, spin-polarised): 2.4 min on 16 vCPUs (AMD EPYC).", "Together these used 3.3 vCPU-hours."]}}